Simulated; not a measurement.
{"formula": "PdSeO3", "space_group": "P2_1/m", "property": "point defect", "of": {"defect": "interstitial O"}, "method": {"name": "HSE06 supercell at one k-point, with the atoms held where r²SCAN+rVV10 left them after a search in PBEsol, and corrected for its size", "program": "VASP 6.6.1, with our DFT code for the band gap and the permittivities, and pydefect 0.10.1 for the correction", "known_error": "This sort of defect wasn't checked systematically, but donors' levels deeper than 0.1 eV were 0.3 eV from measured ones on average, and anion vacancies' 0.5 eV; it binds localised holes less deeply than our study in r²SCAN, by up to 2 eV in the widest gaps."}, "notes": ["Charges from +2 to −2 were calculated, in a supercell of 60 atoms whose images lie 9.9 Å apart. There, at one mean-value k-point, away from Γ, VASP relaxed 15 defect structures with PBEsol, and then, with r²SCAN+rVV10, the best at each charge that the defect held. A relaxation stops, often at its first step in the second functional, once it is predicted to gain under 4 meV more in the first or 8 meV in the second, and that gain is counted. One that runs out of steps may have up to 50 meV left. The size correction (after Kumagai and Oba) uses a static permittivity of 5.1 to 7.5 by axis.", "Each charge's spin was chosen at a k-point that splits degenerate levels, and in PBEsol unless another came close there, so a higher one may be the true one. Only its likeliest places were calculated, so a lower one may have been missed. Only the nearest neighbours are listed, so longer bonds may be left out.", "In such a compound of Pd, HSE06's gap may be too wide as well as too narrow, and the levels' depths err with it.", "The remaining notes are on the crystal's structure and ground state.", "In our tests on compounds of Rh, Ir, Pd, Pt or Au with oxygen or a halogen, the gap in r²SCAN+rVV10 was typically 30 to 50% narrower than HSE06's, which may itself be too wide."], "caution": "Some of these results are doubtful; see the notes after them.", "values": {"host_band_gap_eV": 2.84, "stable_charges": [0, -1, -2], "further_charges_may_be_stable": true, "transition_levels": [{"charges": "0/-1", "above_valence_band_eV": 0.5, "below_conduction_band_eV": 2.34}, {"charges": "-1/-2", "above_valence_band_eV": 1.96, "below_conduction_band_eV": 0.88}]}, "structure": {"cell": {"a": 3.87, "b": 6.385, "c": 6.112, "beta": 96.4}, "sites": [["Pd", "2a", 0, 0, 0], ["Se", "2e", 0.4376, 0.25, 0.6696], ["O", "2e", 0.2926, 0.25, 0.9411], ["O", "4f", 0.2966, 0.5395, 0.2901]], "relaxed_in": "r²SCAN+rVV10", "starting_structure": "a measured one from the Crystallography Open Database"}, "ground_state": {"method": "r²SCAN+rVV10", "program": "our DFT code", "energy_above_hull_meV_per_atom": 5, "magnetic_order": "none"}, "notes_on_the_results": {"notes": ["VASP then ran HSE06 on three of the defect's structures and on the perfect cell, with the atoms held. Those are the states that were stable in r²SCAN or might become so, and the hybrid hasn't tested any other charge. The valence-band top is the perfect cell's highest level, moved by r²SCAN's step from its k-point to the true top, and the gap of 2.8 eV is HSE06's by our DFT code.", "As the Fermi level rises through the gap, the defect's charge goes from 0 to −1, then −2. (0/−1) lies 0.50 eV above the valence-band top and 2.34 eV below the conduction-band bottom. (−1/−2) lies 1.96 eV above the valence-band top and 0.88 eV below the conduction-band bottom. No positive state was found to be stable in the gap.", "Counting from the valence-band top, the study from r²SCAN+rVV10's energies, in the same gap, has (0/−1) unsettled at 1.01 eV; (−1/−2) at 1.75 eV. That study's energy at a charge of −1 isn't plain r²SCAN's, whose self-interaction tends to spread a carrier. The trapped hole's energy is taken from its orbital, as calculated in the same structure without that carrier.", "At a charge of −2, it has 1 Se at 1.66 Å, and one Se atom has moved 0.9 Å towards it. At a charge of −1, with one unpaired electron and 63% of the atoms' spin on one O, it has 1 Se at 1.65 Å, and one Se atom has moved 1.0 Å towards it. At a charge of 0, it has 2 Pd at 1.87 to 1.96 Å.", "At a charge of −1, HSE06 leaves a force of 1.0 eV/Å, net of any in the perfect cell, on an atom, so that state might gain up to some tenths of an eV by relaxing. With self-interaction taken out, the study in r²SCAN traps a hole 1.75 eV from the valence-band top, at a charge of −1. Methods can differ by half an eV or more on such a carrier, even on one structure.", "At a charge of +1, r²SCAN+rVV10's own state would be stable. It is left out, since this method can't put a further hole's energy on the same footing as the trapped first one's, so the defect may well turn positive.", "In r²SCAN another spin lay about as low at a charge of 0. The hybrid wasn't run with that spin, so such a charge may be more stable than it seems here."]}, "run_times": {"this_property": ["Our DFT code, r²SCAN single point, 2 runs (10 atoms): 4 s (60 k-points) and 9 s (240 k-points) on 4 vCPUs (Intel Xeon 6975P-C).", "Our DFT code, r²SCAN single point with band energies, 4 runs (10 atoms): from 6 s (60 k-points, bands at 29 k-points) to 31 s (60 k-points, bands at 144 k-points) on 4 vCPUs (Intel Xeon), summing to 61 s.", "Our DFT code, HSE06 single point with band energies (10 atoms, 112 k-points, bands at 3 k-points): 76 s on 16 vCPUs (AMD EPYC).", "Our DFT code, r²SCAN DFPT Γ-point phonons, permittivity and Born charges with their ground state (10 atoms, 108 k-points, further k-points of its own for the field's response): 64 s on 4 vCPUs (AMD EPYC 9R45).", "pydefect, finite-size charge corrections, 23 runs: 2 to 4 s each on 4 vCPUs, summing to 61 s.", "Its runs, timed or not, include those on the perfect crystal, and the semilocal search for the defect's structures."]}}